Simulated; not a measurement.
{"formula": "La2Pd4InGa3", "space_group": "P-4m2", "property": "electric field gradients and quadrupole couplings", "method": {"name": "r²SCAN", "program": "our DFT code", "known_error": "In our tests on 74 crystals, 83 quadrupole couplings of various elements lay typically 10% from the measured ones, and within 25% four times in five, though small ones can be far off."}, "notes": ["The gradients are for atoms at rest. Vzz is the tensor's principal value of largest size. A coupling is the size of eQVzz/h, for the isotope's tabulated quadrupole moment Q (Stone, IAEA, INDC(NDS)-0833, 2021). A site's number counts its element's sites in the structure's order.", "Spin–orbit coupling is left out, which can move the gradients at and beside In. In our tests it moved some heavy elements' by next to nothing, and Bi's in Bi₂Se₃ by over half."], "caution": "Some of these results are doubtful; see the notes after them.", "values": {"sites": {"La": {"Vzz_1e21_V_per_m2": 4.18, "asymmetry": 0.09, "isotope": "139La", "quadrupole_coupling_size_MHz": 20.8, "highest_NQR_line_MHz": 4.46}, "Pd1": {"Vzz_1e21_V_per_m2": 7.78, "asymmetry": 0.0, "isotope": "105Pd", "quadrupole_coupling_size_MHz": 124, "highest_NQR_line_MHz": 37.2}, "Pd2": {"Vzz_1e21_V_per_m2": 7.83, "asymmetry": 0.0, "isotope": "105Pd", "quadrupole_coupling_size_MHz": 125, "highest_NQR_line_MHz": 37.5}, "Pd3": {"Vzz_1e21_V_per_m2": -1.35, "asymmetry": 0.45, "isotope": "105Pd", "quadrupole_coupling_size_MHz": 21.5, "highest_NQR_line_MHz": 6.22}, "In": {"Vzz_1e21_V_per_m2": -5.23, "asymmetry": 0.0, "isotope": "115In", "quadrupole_coupling_size_MHz": 97.5, "highest_NQR_line_MHz": 16.3}, "Ga1": {"Vzz_1e21_V_per_m2": -2.46, "asymmetry": 0.0, "Vzz_axis": "along c", "isotope": "69Ga", "quadrupole_coupling_size_MHz": 10.2, "highest_NQR_line_MHz": 5.08}, "Ga2": {"Vzz_1e21_V_per_m2": -2.63, "asymmetry": 0.06, "Vzz_axis": "along c (towards a neighbouring Pd)", "isotope": "69Ga", "quadrupole_coupling_size_MHz": 10.9, "highest_NQR_line_MHz": 5.45}}}, "structure": {"cell": {"a": 4.45, "c": 10.295}, "sites": [["La", "2g", 0, 0.5, 0.2424], ["Pd", "1a", 0, 0, 0], ["Pd", "1b", 0.5, 0.5, 0], ["Pd", "2g", 0, 0.5, 0.6425], ["In", "1c", 0.5, 0.5, 0.5], ["Ga", "1d", 0, 0, 0.5], ["Ga", "2g", 0, 0.5, 0.8831]], "relaxed_in": "r²SCAN", "starting_structure": "a calculated one from the Alexandria database"}, "ground_state": {"method": "r²SCAN", "program": "our DFT code", "energy_above_hull_meV_per_atom": 12, "magnetic_order": "none"}, "notes_on_the_results": {"notes": ["By Löwdin's projections, Ga1's p orbital along the axis of Vzz holds 0.80 electrons, and the two across it 0.72 each on average; Ga2's p orbital along the axis of Vzz holds 0.80 electrons, and the two across it 0.75 each on average. These counts move charge from anions to cations, so they compare only between sites with like neighbours, and to about 0.03 electron. In our tests an imbalance of under 0.2 electron followed the gradient poorly.", "The gradient at Pd1, Pd2 and Pd3 is what is left of large parts that cancel. In our repeats of gradients over 0.3 × 10²¹ V/m² that passed our other checks, our DFT code's and VASP's sizes differed by over a quarter at 3 of 36 sites of Pd and 12 of 55 of Pt.", "At La, Pd1, Pd2, Pd3 and In, a coarser mesh of k-points may change the gradient by up to a quarter, or by 0.04 × 10²¹ V/m² where it is small."]}, "run_times": {"this_property": ["Our DFT code, r²SCAN single point with electric field gradients, 2 runs (10 atoms): 19 s (968 k-points) and 33 s (1,960 k-points) on 16 vCPUs (AMD EPYC).", "Our DFT code, r²SCAN single point (10 atoms, 432 k-points): 40 s on 4 vCPUs (AMD EPYC).", "Together these used 17 vCPU-minutes."]}}